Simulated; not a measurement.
{"formula": "HfFe6Ga6", "space_group": "Immm", "property": "plasma frequency and Fermi velocity", "method": {"name": "r²SCAN", "program": "The DFT code and BoltzTraP2 26.3.1", "known_error": "In our tests on 28 metals, its plasma frequencies missed the measured ones by 13% in the median and were mostly too high, most of all in the magnets Fe and FeSn, at 1.7 and 2.6 times the measured."}, "notes": ["BoltzTraP2 interpolated the bands from 1408 irreducible k-points. The sums over the Fermi surface are at 300 K, without spin–orbit coupling. The plasma frequency is Drude's, unscreened. All electrons are taken to have one mean free path λ, which isn't calculated. Correlations that make electrons heavier are left out.", "These are the figures of the magnetic order that is given, and can change much with that order.", "The remaining notes are on the crystal's structure and ground state.", "r²SCAN can give a metal moments that are too large, or that the real one lacks, and can choose the wrong order."], "values": {"plasma_frequency_eV": 2.93, "rms_fermi_velocity_1e5_m_per_s": 3.59, "resistivity_times_mean_free_path_1e-16_ohm_m2": 22.8, "lowest_plasma_frequency_eV": 2.65, "highest_plasma_frequency_eV": 3.29, "resistivity_times_mean_free_path_along_best_axis_1e-16_ohm_m2": 21.1, "resistivity_times_mean_free_path_along_worst_axis_1e-16_ohm_m2": 25.2, "spin_polarisation_of_current_percent": 54}, "structure": {"cell": {"a": 4.982, "b": 8.441, "c": 8.554}, "sites": [["Hf", "2a", 0, 0, 0], ["Fe", "4h", 0, 0.2584, 0.5], ["Fe", "8k", 0.25, 0.25, 0.25], ["Ga", "4g", 0, 0.3312, 0], ["Ga", "4i", 0, 0, 0.3424], ["Ga", "4j", 0.5, 0, 0.1792]], "relaxed_in": "r²SCAN", "starting_structure": "a calculated one from the Materials Project"}, "ground_state": {"method": "r²SCAN", "program": "dft", "energy_above_hull_meV_per_atom": 0, "magnetic_order": "ferromagnetic"}, "notes_on_the_results": {"notes": ["The plasma frequency is 3.29 eV along b, 2.82 along a and 2.65 along c, with a root mean square of 2.93.", "The resistivity times λ is 21.1 × 10⁻¹⁶ Ω m² along b, 22.4 along a and 25.2 along c, with a harmonic mean of 22.8.", "The mean plasma frequency is 2.58 eV for the majority spin and 1.41 eV for the minority spin, which add in squares. In these sums the two spins have 0.26 and 0.10 states per eV and atom, with root-mean-square velocities of 3.70 and 3.28 × 10⁵ m/s. With one relaxation time, the current's spin polarisation is 54%, in favour of the majority spin."]}, "run_times": {"this_property": ["r²SCAN single point with band energies, 9 runs (13 atoms, 576 k-points, spin-polarised): from 25 s (bands at 72 k-points) to 62 s (bands at 470 k-points) on 16 vCPUs, summing to 7.0 min.", "BoltzTraP2, band interpolation and Boltzmann transport, 4 runs (13 atoms): from 6 s (16 bands, 72 irreducible k-points) to 20 s (16 bands, 1,408 irreducible k-points) on 4 vCPUs (AMD EPYC), summing to 41 s.", "Together these used 1.9 vCPU-hours."]}}